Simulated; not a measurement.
{"formula": "Mn2RhSi", "space_group": "F-43m", "property": "magnetic ground state among collinear orders", "method": {"name": "r²SCAN", "program": "dft", "known_error": "On metals of V to Ni other than oxides and halides in our tests, it told rightly whether a magnet has a net moment or is an antiferromagnet in 82 of 96, made strong magnets' net moments 14% too large on average, and gave moments to 13 of 22 that have no magnetic order. Its competing phases and elements may have used any of our builds. Put on one zero, their energies agreed within 0.13 meV per atom in nine of ten, but about one magnetic run in fifty ended in another state."}, "notes": ["The moments are spins alone, and a site's is that within a sphere whose radius is about 0.4 of its atom's shortest bond.", "A label such as Mn1 counts that element's sites, in the structure's order.", "Plain r²SCAN's moments in the antiferromagnetic metals that we tested were about right where the measured ones are large, but 1 to 2 μB too high where those are about 2 μB or less. Plain r²SCAN also gives moments, small or large, to many metals that have no magnetic order.", "r²SCAN's large moments on Mn made several metals' volumes over 5% too large in our tests."], "caution": "Some of these results are doubtful; see the notes after them.", "values": {"magnetic_order": "antiferromagnetic", "kind_of_order_is_decided_in_this_method": false, "net_moment_μB_per_formula_unit": 0.0, "site_moments_μB": {"Mn1": [3.32, -3.32], "Mn2": [3.63, -3.63], "Rh": [0.29, -0.29]}, "list_of_orders": [{"order": "spins opposed in all of the Mn1–Mn2 pairs at 2.60 Å, none of the Mn2–Mn2 pairs at 4.25 Å and all of the Mn1–Mn2 pairs at 4.98 Å", "energy_meV_per_magnetic_atom": -158}, {"order": "the ground state's order (spins opposed in 3/4 of the Mn1–Mn2 pairs at 2.60 Å, half of the Mn2–Mn2 pairs at 4.25 Å and 1/4 of the Mn1–Mn2 pairs at 4.98 Å)", "energy_meV_per_magnetic_atom": -154}, {"order": "spins opposed in 3/4 of the Mn1–Mn2 pairs at 2.60 Å, half of the Mn2–Mn2 pairs at 4.25 Å and 5/12 of the Mn1–Mn2 pairs at 4.98 Å", "energy_meV_per_magnetic_atom": -135}, {"order": "parallel spins", "energy_meV_per_magnetic_atom": 0}]}, "structure": {"cell": {"a": 5.948}, "sites": [["Mn", "4a", 0, 0, 0], ["Mn", "4c", 0.25, 0.25, 0.25], ["Rh", "4b", 0.5, 0.5, 0.5], ["Si", "4d", 0.75, 0.75, 0.75]], "relaxed_in": "r²SCAN", "starting_structure": "a calculated one from the Open Quantum Materials Database"}, "ground_state": {"method": "r²SCAN", "program": "dft", "energy_above_hull_meV_per_atom": 111}, "notes_on_the_results": {"notes": ["By their coarse meshes of k-points, the list's energies can be several meV off.", "The magnetic order is undecided, since the lowest states are too close to rank with confidence. One of them has a net moment of 0.5 μB per formula unit, and the values are for another. Spins are opposed in 3/4 of the Mn1–Mn2 pairs at 2.58 Å.", "This is the lowest state found from ten collinear starts. The list's distances and energies, per Mn, are from rougher runs with fewer k-points, on the structure relaxed from parallel spins. With the two compared states relaxed and with the full k-points, this state lies 170 meV per Mn below parallel spins. The order that is lowest in the list ends 3.0 meV per Mn above this one. The list leaves out further states, from −121 up.", "In its magnetic order, a distortion shifts atoms by up to 0.04 Å, which is averaged out in the structure that is given."]}}